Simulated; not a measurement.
{"formula": "Li2PuBr6", "space_group": "P-31m", "property": "magnetic ground state among collinear orders", "method": {"name": "r²SCAN+rVV10", "program": "dft", "known_error": "On compounds of Ce, Yb and the actinides in our tests, it told rightly whether a magnet has a net moment or is an antiferromagnet in 29 of 41, and gave moments to 30 of 43 that have no magnetic order."}, "notes": ["The moments are spins alone, and a site's is that within a sphere whose radius is about 0.4 of its atom's shortest bond.", "The values with spin–orbit coupling rest on a further run, with no atom moved and the spins started along c. All the others leave it out. A small change in an actinide's spin doesn't show that the coupling matters little.", "A partly filled 5f shell has several states in r²SCAN, and a calculation can end in one that is up to 0.1 eV per atom above the lowest, with another gap and another ranking of the magnetic orders.", "The moments on plutonium are the spins alone, without the orbital moment, which opposes the spin and is usually as large or larger. The real moments on plutonium, and their order, may be quite different, or they may vanish.", "r²SCAN puts the filled 5f levels of plutonium too high and the empty ones too low, so the real gap may be much wider than r²SCAN's, as it was by 1.5 to 2 eV in our tests of three dioxides.", "With spin–orbit coupling a gap in r²SCAN+rVV10 is usually too narrow, so it needn't be nearer the real one than the gap without."], "caution": "Some of these results are doubtful; see the notes after them.", "values": {"magnetic_order": "ferromagnetic", "kind_of_order_is_decided_in_this_method": false, "net_moment_μB_per_formula_unit": 4.0, "magnetisation_T": 0.18, "site_moments_μB": {"Pu": 4.02, "Br": -0.04}, "with_spin_orbit": {"sizes_of_spin_moments_μB": {"Pu": 3.82}, "net_spin_moment_μB_per_formula_unit": 3.88}, "without_it_on_the_same_k_points": {"sizes_of_spin_moments_μB": {"Pu": 4.02}, "net_spin_moment_μB_per_formula_unit": 4.0}, "list_of_orders_from_another_structure_or_filling": [{"order": "spins opposed in all of the Pu–Pu pairs at 6.25 Å and 2/3 at 6.83 Å", "energy_meV_per_magnetic_atom": -192}, {"order": "spins opposed in none of the Pu–Pu pairs at 6.25 Å and 2/3 at 6.83 Å", "energy_meV_per_magnetic_atom": -186}, {"order": "spins opposed in all of the Pu–Pu pairs at 6.25 Å and none at 6.83 Å", "energy_meV_per_magnetic_atom": -2.3}, {"order": "parallel spins", "energy_meV_per_magnetic_atom": 0}]}, "structure": {"cell": {"a": 6.819, "c": 6.265}, "sites": [["Li", "2c", "1/3", "2/3", 0], ["Pu", "1a", 0, 0, 0], ["Br", "6k", 0.3361, 0, 0.2451]], "relaxed_in": "r²SCAN+rVV10", "starting_structure": "a guess, made by putting other elements into another crystal's structure, and relaxing or resizing it with learned potentials"}, "ground_state": {"method": "r²SCAN+rVV10", "program": "dft", "energy_above_hull_meV_per_atom": 0}, "notes_on_the_results": {"notes": ["By their coarse meshes of k-points, the list's energies can be several meV off.", "The magnetic order is undecided, since the lowest states are too close to rank with confidence. One of them has opposed spins and no net moment, and the values are for another.", "This is the lowest state found from four collinear starts. The list's distances and energies, per Pu, are from rougher runs with fewer k-points, on the structure to which parallel spins first relaxed. With the two compared states relaxed and with the full k-points, the best other state lies 0.2 meV per Pu higher. The gap depends on the order: in r²SCAN+rVV10 and on the same k-points, another state, with opposed spins and no net moment, has a gap that is 0.09 eV wider.", "Parallel spins gain 202 meV per Pu by a distortion that changes the crystal's symmetry, to which an opposed order led, and the comparison allows for that. Much of that gain may come from another filling of the f orbitals, and not from the atoms' moves.", "A distortion to a lower symmetry strains the crystal by up to 1.1% and shifts atoms by up to 0.02 Å, which is averaged out in the structure that is given.", "The list is from before parallel spins gained 202 meV per Pu, so its differences hold much of that gain, and aren't couplings of the spins."]}}